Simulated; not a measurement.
{"formula": "Se", "space_group": "C222_1", "property": "relaxed structure and formation energy", "method": {"name": "r²SCAN+rVV10", "program": "dft", "known_error": "On crystals of molecules or chains in our tests, it missed measured formation enthalpies by 0.07 eV per atom and volumes by 3% on average. Its competing phases and elements may have used one too. Put on one zero, their energies agreed within 0.13 meV per atom in nine of ten, but about one magnetic run in fifty ended in another state."}, "notes": ["DFT took every step of the relaxation. No distortion of lower symmetry was looked for, except any that an order of spins or orbitals brings, so the crystal may be unstable against one.", "The hull is built from a list of measured and predicted phases of these elements, in the same method. Most of those were relaxed by a learned potential and then loosely by DFT, which in a few left the potential's cell as it was.", "The formation energy is relative to trigonal Se.", "The gap in r²SCAN+rVV10 is typically 20 to 30% too narrow, by our tests."], "values": {"formation_energy_eV_per_atom": 0.039, "energy_above_hull_meV_per_atom": 39, "cohesive_energy_eV_per_atom": 2.66, "band_gap_eV": 1.48, "gap_is_direct": false, "least_direct_gap_eV": 1.67, "density_g_per_cm3": 4.49, "volume_Å3_per_atom": 29.21, "magnetic_order": "none", "dimensions_of_bonding": 1, "is_polar": false, "nearest_neighbours_Å": {"Se–Se": 2.27}, "neighbours": {"Se": "2 Se at 2.27 and 2.46 Å (104° apart)"}}, "measured": ["Measured on Se (hexagonal, P3121): band gap 1.74 eV (300 K).", "Measured on Se (grey selenium): band gap 1.8 eV (300 K).", "Measured on Se (hexagonal selenium, P3121): band gap 1.8 eV (quoted experimental value).", "Measured on Se (P3121): cohesive energy 217 kJ/mol, or 2.25 eV per atom (0 K).", "Measured on Se (P3121): cohesive energy 56.7 kcal/mol.", "Measured on Se (P3121): cohesive energy 227.2 kJ/mol, or 2.355 eV per atom (sublimation enthalpy at 298 K).", "Measured on Se (phase not stated): density 4.81 g/cm³ (printed as specific gravity).", "Measured on Se (hexagonal, P3121): density 4.8088 g/cm³ (299 K, X-ray density).", "Measured on Se (α, blue, hexagonal, P3121): density 4.79 g/cm³ (293 K).", "Measured on Se (amorphous): formation enthalpy 1.2 kcal/mol (298 K, glassy).", "Measured on Se (amorphous, vitreous): formation enthalpy 5 kJ/mol (298 K).", "Measured on Se (P21/c): formation enthalpy 2.151 kJ/mol, or 0.02229 eV/atom (0 K, evaluated calorimetry).", "Measured on Se (P3221): smallest direct gap 1.95 eV (at an unstated temperature).", "Measured on Se (P21/c): volume 30.13 Å³/atom (diffraction).", "Measured on Se (P21/c): volume 28.47 Å³/atom (173 K, diffraction).", "Measured on Se (P21/c): volume 30.28 Å³/atom (diffraction)."], "structure": {"cell": {"a": 5.477, "b": 8.502, "c": 5.02}, "sites": [["Se", "8c", 0.1933, 0.1049, 0.1689]], "relaxed_in": "r²SCAN+rVV10", "before_relaxation": {"source": "a calculated one from the Alexandria database", "space_group": "P2_1", "cell": {"a": 5.194, "b": 5.807, "c": 5.213, "beta": 90.57}, "sites": [["Se", "2a", 0.0719, 0, 0.2437], ["Se", "2a", 0.2437, 0.2494, 0.9304]]}}, "notes_on_the_results": {"notes": ["The crystal's relaxation began in space group P2_1 with 4 atoms in the primitive cell, and ended within 0.03 Å of the higher symmetry of space group C222_1.", "The strongest bonds, judged by their lengths, form chains, and the shortest contact between those is Se–Se at 3.46 Å.", "Another structure of this formula, a measured one (COD 9008579) in space group P3_221, lies 39 meV per atom below the crystal. That structure has a formation energy of 0.000 eV per atom and 26.8 Å³ per atom, and is listed with 3 atoms in its primitive cell. On its own mesh of k-points, that structure's gap is 1.1 eV in r²SCAN+rVV10.", "No moments survive from a start with parallel spins.", "The band gap is indirect, from a point near k = (0, 1, 0.45) to a point near k = (0.43, 0.43, 0). The least direct gap lies at a point near k = (0.44, 0.04, 0.12). Here k is in the reciprocal axes of the conventional cell."]}, "run_times": {"relaxation_and_ground_state": ["The learned potential PET-MAD, first guess at the structure, which DFT may not use (4 atoms): 14 s on 4 vCPUs (AMD EPYC).", "r²SCAN+rVV10 single point, 2 runs (4 atoms, spin-polarised): 11 s (72 k-points) and 12 s (60 k-points) on 4 vCPUs (AMD EPYC).", "r²SCAN+rVV10 relaxation, 6 runs (4 atoms): from 8 s (72 k-points, 2 steps) to 25 s (36 k-points, 24 steps) on 4 vCPUs (AMD EPYC), summing to 98 s.", "r²SCAN+rVV10 relaxation, 2 runs (4 atoms, 336 k-points): 12 s (7 steps) and 15 s (8 steps) on 16 vCPUs (AMD EPYC).", "r²SCAN+rVV10 single point with band energies, 6 runs (4 atoms, 72 k-points): from 7 s (bands at 17 k-points) to 12 s (bands at 101 k-points) on 4 vCPUs (AMD EPYC), summing to 51 s.", "Together these used 20 vCPU-minutes."]}}